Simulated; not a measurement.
{"formula": "NpRh2Si2", "space_group": "I4/mmm", "property": "Bader charges", "method": {"name": "r²SCAN, with Bader's analysis of the density", "program": "our DFT code", "known_error": "In our tests on over 100 crystals, our DFT code's and VASP's mean charges of an element differed by 0.01 e in the median, and by about 0.3 e at most, in perchlorates, where our DFT code's match a calculation with all the electrons."}, "notes": ["A Bader charge is not an oxidation state: in a salt it's usually smaller, and in an alloy it also counts how the atoms share the space.", "Our own script averages the atoms' charges, and gives any maximum of the density on a bond between two like atoms of a non-metal or metalloid to those atoms.", "Electrons between the atoms, as in an electride, count as an atom's unless the density has a maximum there.", "The values leave out spin–orbit coupling.", "The remaining notes are on the crystal's structure and ground state.", "A partly filled 5f shell has several states in r²SCAN, and a calculation can end in one that is up to 0.1 eV per atom above the lowest, with another gap and another ranking of the magnetic orders. In our tests, r²SCAN's volumes for metals with moments on uranium, plutonium or americium ran from 6% too small to 15% too large.", "The ground state's moments on neptunium are the spins alone, without the orbital moments that spin–orbit coupling brings. The real moments on neptunium, and their order, may be quite different, and in many such metals they vanish.", "DFT can miss strong correlation in the 5f bands of neptunium, so the real states at the Fermi level may be quite different.", "r²SCAN can give a metal moments that are too large, or that the real one lacks, and can choose the wrong order."], "caution": "The crystal's structure or ground state is in some doubt; see the notes after the results.", "structure": {"cell": {"a": 4.067, "c": 10.056}, "sites": [["Np", "2a", 0, 0, 0], ["Rh", "4d", 0, 0.5, 0.25], ["Si", "4e", 0, 0, 0.3779]], "relaxed_in": "r²SCAN", "starting_structure": "a calculated one from the Materials Project"}, "values": {"mean_charges_e": {"Np": 1.54, "Rh": -0.95, "Si": 0.18}, "mean_basin_volumes_Å3": {"Np": 19.8, "Rh": 18.0, "Si": 13.7}}, "ground_state": {"method": "r²SCAN", "program": "our DFT code", "energy_above_hull_meV_per_atom": 0, "magnetic_order": "antiferromagnetic"}, "notes_on_the_results": {"notes": ["The remaining notes are on the crystal's structure and ground state.", "Learned potentials relaxed some other structures of this formula and put them higher, and DFT didn't calculate them, so one may still be lower."]}, "run_times": {"this_property": ["Our DFT code, r²SCAN single point with Bader charges (10 atoms, 576 k-points, spin-polarised): 7.2 min on 16 vCPUs (AMD EPYC)."]}}